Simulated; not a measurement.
{"property": "capture of carriers at a defect's level", "host": "α-quartz SiO₂", "formula": "SiO2", "space_group": "P3_221", "defect": "Ge on a site of Si next to an interstitial F", "symbol": "Ge_Si–F_i", "level": "(0/-1)", "series": ["Capture at the levels of Ge_Si–F_i in α-quartz SiO₂", "Capture at the (0/-1) level of Ge_Si in α-quartz SiO₂, alone and with a neighbouring defect", "Capture at the (0/-1) level of F_i in α-quartz SiO₂, alone and with a neighbouring defect"], "method": "Every value is calculated by DFT, and not measured, in our plane-wave PAW DFT code. Each is under its method's name: the screened hybrid HSE06; DD-r²SCAN, which is r²SCAN with a share of 1/ε∞ = 0.417 of unscreened exact exchange; the middle-range hybrid HISS; or plain r²SCAN, whose gap is too narrow. The cell has 144 sites, on r²SCAN's lattice, with one mean-value k-point and smooth cutoffs centred on 510 eV (HSE06 and HISS) and 570 eV (DD-r²SCAN and r²SCAN). Each charge's start came from a search of many sites, shapes and spins in r²SCAN and HSE06, on an earlier build. HSE06 relaxed those starts. To find two states that a downhill path joins, one charge's structure is then given the other charge and relaxed. Each method relaxed both states at those spins, and followed each along the line through the minima, with closed shells kept unpolarised. Lower electronic states were searched for at both minima's structures, and not at the other points. The points take a looser SCF tolerance than the default, which moved a test's energy by under 0.2 meV. Where the carrier leaves its orbital on the defect, the difference of the two curves is extended as a straight line. Levels have Kumagai and Oba's correction (Phys. Rev. B 89, 195205), and count from that method's own band edges. The ions beyond the cell are added, as a second vibration that a point charge displaces, to the relaxation energies, Huang–Rhys factors, light, barriers and cross-sections. Cross-sections follow Alkauskas, Yan and Van de Walle (Phys. Rev. B 90, 075202), on each method's anharmonic curves. All take HSE06's electron–phonon coupling with the bands within 26 meV of the edge, uncorrected for the cell's charge, and a point charge's Sommerfeld factor at HSE06's harmonic mean mass. That analysis is by our own code. There is no spin–orbit coupling, dispersion term, vibrational entropy or narrowing of the gap by vibrations.", "lab_check": {"result": "This kind missed most of the marks that were set before it was compared with measurements. Only its levels passed. The figures are HSE06's, mostly for Si, Ge and GaN, and no gate oxide or silicon nitride was checked.", "levels": "Passed in HSE06 and DD-r²SCAN, and missed in the other two. 55 of 57 were found, and missed by 0.13 eV on average (10% of the gap), and by up to 0.67. DD-r²SCAN's missed by 0.13, HISS's by 0.18 and r²SCAN's by 0.28. Differences within a host missed by 0.14 eV, which is 90% of their mean size, though those over 0.2 eV had the right sign in 93% of pairs. The only three in oxides (Ga₂O₃ and ZnO) were all about 0.4 eV too shallow (34 to 71% of their depth). HSE06's gaps of GaN and AlN are 8% too narrow, and the other hybrids' 5 to 16% too wide. Oxides' gaps may be further off.", "relaxation_energies": "Missed. 20 were too large by 0.17 eV on average (53% of the measured mean), as an offset and not a factor, and the other hybrids' were larger still. In GaN about 0.07 eV of that comes from how the measured ones are defined. Changes within a host were good to 28%, and those over 0.1 eV had the right sign in 96% of pairs. Ten phonon energies were 37% too low, largely as they leave out the ions beyond the cell.", "light": "Missed. All 16 energies were too low, by 0.45 eV on average (17%; DD-r²SCAN's missed by 12% and HISS's by 11%) and by up to 1.3 in ZnO, though changes over 0.2 eV within a host all had the right sign. Ten widths in GaN were within 11% on average, but their order was unreliable.", "cross_sections": "Missed badly. 30 of 44 got a value. The 16 that release under three times their relaxation energy were off by a median factor of 10, and by up to 10⁵. The other 14 were off by a median factor of about 6,000, and by up to 10¹⁰ or more, nearly all too low, as were all 7 at attractive centres.", "barriers": "Missed. The cross-sections' own had a value for only 11, which missed by 0.02 eV on average, or as much as their size. Of the 16 classical barriers on the curves, 8 were under 0.1 eV, and the rest were 0.12 to 2.3 eV. So a high barrier or a small cross-section here doesn't show that the real capture is slow."}, "known_error": "A random sample, of 69 levels of 25 defects, was repeated in HSE06 in a cell about twice as large, at one k-point. In gaps over 2 eV the levels moved by 0.3% of the gap on average, the relaxation energies by 1.5% of their mean and the barriers by 5% of theirs. In narrower gaps those were 1.3%, 7% and 27%, the last mostly in a few cases. Cross-sections typically moved under twofold, but at worst by over 10⁵ (in Ge). By the later, fuller set of those repeats, about one in nine distances between the minima, and one in seven Huang–Rhys factors, moved by 10% or more. Searching 26 crossings in all coordinates changed their barriers by about 20% of their mean, and lowered 5 by over 0.1 eV. In a small cell, VASP's HSE06 repeated 172 sums of the two relaxation energies to 0.3% of their mean in the wider gaps, and to 0.5% in the narrower. In one more it ended in another electronic state, and was 55% higher. A barrier that rests on an extended curve is rough. Searching 61 defects again, with three times the random moves, found a lower state at 7 of their 183 stable charges (4%).", "definitions": "Q is the mass-weighted distance along the straight line from the higher charge's minimum (x = 0) to the lower's (x = 1). A charge's relaxation energy is its energy at the other's structure above its own minimum. Its phonon energy is from the cell's curvature along Q about that minimum, and its Huang–Rhys factor counts the phonons in its relaxation. A barrier on the curves is the least classical energy at which the two states meet, with the carrier at its band's edge. Tunnelling or a crossing off the line can make a real activation energy far lower, and a repulsive centre's field adds to it. Marcus's is (released − λ)²/4λ, for the mean relaxation energy λ, where the two are within twofold. A capture is inverted if it releases more than the final charge's relaxation energy. Light's energies are vertical ones, between the level and that band's edge. They're given where they lie in the gap and both charges keep the carrier on the defect, and don't show that it glows. A width is at half height, for a Gaussian. It takes one vibration along the line for all those in the cell, and so is narrower than they would give wherever soft and stiff ones both take part. A cross-section is for direct capture by many phonons alone, into one final structure, and is the coefficient over √(3kT/m), with the density-of-states mass. It leaves out capture through excited or hydrogen-like states, other vibrations, Auger capture and light, so a real one can be far larger. The carrier is taken to be in its band, though many oxides trap holes by themselves. A host's atom between the sites, with an empty site beside it, has sometimes just swung aside by about 1 Å, with its bonds whole. A small v is a vacancy.", "notes_with_values_in_HSE06_unless_they_name_another_method": ["Some of these results are doubtful; see the notes after them."], "band_gap_eV": {"HSE06": 7.82, "DD-r²SCAN": 10.58, "HISS": 8.97, "r²SCAN": 6.61}, "level_above_valence_band_eV": {"HSE06": 1.76, "DD-r²SCAN": 3.39, "HISS": 2.28, "r²SCAN": 1.03}, "distance_between_the_minima_u½Å": {"HSE06": 3.51, "DD-r²SCAN": 4.83, "HISS": 4.16, "r²SCAN": 3.27}, "longest_move_of_an_atom_Å": {"HSE06": 0.44, "DD-r²SCAN": 0.63, "HISS": 0.55, "r²SCAN": 0.38}, "part_of_each_relaxation_energy_from_ions_beyond_the_cell_eV": 0.33, "states": [{"charge": 0, "net_spin_μB": 1, "structure_in_HSE06": "One Ge lies on a 4-fold site of Si, with 4 O at 1.72 to 1.88 Å and 1 F at 1.91 Å. One F lies between the sites, with 1 Ge at 1.91 Å and 3 O at 1.99 to 2.52 Å. Those two atoms are 1.91 Å apart.", "relaxation_is_a_rough_one_from_an_extended_curve_in": "r²SCAN", "relaxation_energy_eV": {"HSE06": 1.33, "DD-r²SCAN": 1.93, "HISS": 1.73, "r²SCAN": 1.22}, "phonon_energy_meV": {"HSE06": 34, "DD-r²SCAN": 25, "HISS": 29, "r²SCAN": 31}, "Huang_Rhys_factor": {"HSE06": 32.0, "DD-r²SCAN": 66.0, "HISS": 50.0, "r²SCAN": 31.0}}, {"charge": -1, "net_spin_μB": 0, "structure_in_HSE06": "One Ge lies on a 4-fold site of Si, with 4 O at 1.76 to 1.82 Å and 1 F at 1.82 Å. One F lies between the sites, with 1 Ge at 1.82 Å, 7 O at 2.39 to 2.98 Å and 3 Si at 2.67 to 2.98 Å. Those two atoms are 1.82 Å apart.", "relaxation_energy_eV": {"HSE06": 2.23, "DD-r²SCAN": 2.34, "HISS": 2.31, "r²SCAN": 1.98}, "phonon_energy_meV": {"HSE06": 34, "DD-r²SCAN": 29, "HISS": 32, "r²SCAN": 34}, "Huang_Rhys_factor": {"HSE06": 58.0, "DD-r²SCAN": 71.0, "HISS": 65.0, "r²SCAN": 51.0}}], "electron_capture": {"reaction": "Ge_Si–F_i(0) + e⁻ → Ge_Si–F_i(-1)", "centre": "neutral", "energy_released_eV": {"HSE06": 6.06, "DD-r²SCAN": 7.19, "HISS": 6.69, "r²SCAN": 5.58}, "barrier_on_the_curves_eV": {"DD-r²SCAN": "over 2.5"}, "Marcus's_barrier_eV": {"HSE06": "over 2.5", "DD-r²SCAN": "over 2.5", "HISS": "over 2.5", "r²SCAN": 2.47}, "emitted_light_eV": {"HSE06": 3.83, "DD-r²SCAN": 4.85, "HISS": 4.39, "r²SCAN": 3.6}, "its_width_at_0_K_eV": {"HSE06": 0.82, "DD-r²SCAN": 0.71, "HISS": 0.77, "r²SCAN": 0.81}, "absorbed_light_that_frees_the_carrier_eV": {"HSE06": 7.39, "DD-r²SCAN": 9.12, "HISS": 8.42}, "direct_multiphonon_cross_section_at_300_K_cm²": {"HSE06": "under 1e-24", "DD-r²SCAN": "under 1e-24", "HISS": "under 1e-24", "r²SCAN": "under 1e-24"}, "in_HSE06": {"coupling_eV_per_u½Å": 0.02, "coupling_taken_at": "Ge_Si–F_i(0)", "Sommerfeld_factor_at_300_K": 1.0}}, "hole_capture": {"reaction": "Ge_Si–F_i(-1) + h⁺ → Ge_Si–F_i(0)", "centre": "attractive", "energy_released_eV": {"HSE06": 1.76, "DD-r²SCAN": 3.39, "HISS": 2.28, "r²SCAN": 1.03}, "barrier_rests_on_an_extended_curve_in": "HSE06, DD-r²SCAN, HISS and r²SCAN", "barrier_on_the_curves_eV": {"HSE06": 0.02, "HISS": 0.03, "r²SCAN": 0.01}, "Marcus's_barrier_eV": {"HSE06": 0.0, "DD-r²SCAN": 0.18, "HISS": 0.01, "r²SCAN": 0.05}, "emitted_light_eV": {"HSE06": 0.43, "DD-r²SCAN": 1.46, "HISS": 0.55}, "its_width_at_0_K_eV": {"DD-r²SCAN": 0.6}, "absorbed_light_that_frees_the_carrier_eV": {"HSE06": 3.99, "DD-r²SCAN": 5.73, "HISS": 4.59, "r²SCAN": 3.01}, "doubts_on_the_cross_section": "A value over 1.0e-14 cm² passes what s-wave scattering allows at 300 K, so it only shows that the capture is very fast.", "direct_multiphonon_cross_section_at_300_K_cm²": {"HSE06": 7.7e-13, "DD-r²SCAN": 2.3e-16, "HISS": 6.5e-13, "r²SCAN": 7.2e-13}, "its_range_among_the_hybrids_in_decades": 3.5, "in_HSE06": {"coupling_eV_per_u½Å": 0.018, "coupling_taken_at": "Ge_Si–F_i(0)", "Sommerfeld_factor_at_300_K": 63.0, "coefficient_at_300_K_cm³_per_s": 4.4e-06, "cross_section_cm²": {"150 K": 1.5e-12, "450 K": 5.2e-13}, "its_activation_energy_near_300_K_eV": -0.02}}, "agreement_between_methods": {"the_level_lies": {"in the gap's lower half": "HSE06, DD-r²SCAN, HISS and r²SCAN"}, "the_lower_barrier_on_the_curves_is": {"the hole's": "HSE06, DD-r²SCAN, HISS and r²SCAN"}, "the_electron's_capture_is": {"inverted": "HSE06, DD-r²SCAN, HISS and r²SCAN"}, "the_hole's_capture_is": {"inverted": "HSE06, DD-r²SCAN and HISS", "not inverted": "r²SCAN"}, "range_of_λ_among_the_hybrids_as_percent_of_its_mean": 18}, "atoms_in_HSE06": {"orbital_that_takes_the_carrier": "By Löwdin's projections at x = 0.5 and one k-point, which can make like atoms differ, it has 60% on O4 (mostly p) and 25% on F1 (mostly p), and 1% on the half of the atoms that is furthest from the defect.", "bonds_and_near_distances_that_change_most_Å_from_0_to_-1": ["F1–O4 1.99 → 2.42", "O4–Ge1 1.883 → 1.777", "Si1–O4 1.689 → 1.592", "Ge1–F1 1.908 → 1.822", "O3–Ge1 1.752 → 1.823", "O2–Ge1 1.740 → 1.784", "O1–Ge1 1.725 → 1.763"], "columns": "atom | place at x = 0, in Å from the defect's middle | move to x = 1, in Å | moments at x = 0 and 1, in μB | Bader charges likewise", "nearest_atoms": ["Ge1 | -0.22 -0.06 0.93 | 0.04 -0.05 -0.15 | 0.00 0.00 | 2.67 2.69", "F1 | 0.22 0.06 -0.93 | 0.22 0.37 0.08 | 0.32 0.00 | -0.58 -0.80", "O1 | 1.39 0.10 1.54 | 0.00 0.02 0.02 | 0.00 0.00 | -1.49 -1.52", "O2 | -1.08 1.42 0.62 | -0.11 -0.06 0.02 | 0.00 0.00 | -1.48 -1.50", "O3 | -1.15 -0.76 2.24 | 0.07 0.09 0.02 | 0.00 0.00 | -1.50 -1.53", "O4 | -0.31 -1.66 -0.07 | -0.05 -0.04 0.07 | 0.62 0.00 | -1.01 -1.50", "O5 | 2.60 0.62 -1.53 | 0.20 -0.06 -0.07 | 0.00 0.00 | -1.67 -1.68", "Si1 | 0.87 -2.60 -0.82 | -0.11 0.07 0.06 | 0.02 0.00 | 3.34 3.34", "O6 | 3.69 -0.88 -3.36 | -0.10 -0.11 -0.10 | 0.00 0.00 | -1.67 -1.67"]}, "curves_in_HSE06": {"columns": "x | Q in u½Å | the cell's energy in eV above its own minimum, of Ge_Si–F_i(0) | of Ge_Si–F_i(-1). Brackets mark a point that the curve leaves out, as one charge's electrons are changing their state there or before it, and a dash one that wasn't obtained.", "points": ["-1.07 | -3.75 | 2.629 | (9.455)", "-0.81 | -2.86 | 1.427 | 7.149", "-0.56 | -1.96 | 0.625 | 5.040", "-0.30 | -1.05 | 0.169 | 3.354", "0.00 | 0.00 | 0.000 | 1.893", "0.25 | 0.88 | 0.101 | 1.029", "0.50 | 1.76 | 0.370 | 0.445", "0.75 | 2.64 | 0.721 | 0.109", "1.00 | 3.51 | (1.001) | 0.000", "1.28 | 4.51 | (1.240) | 0.135", "1.60 | 5.61 | (1.739) | 0.599", "1.91 | 6.71 | – | 1.404", "2.24 | 7.86 | – | 2.606"]}, "host_crystal": {"primitive_cell_Å": ["4.9192 0.0000 0.0000", "-2.4596 4.2602 0.0000", "0.0000 0.0000 5.4160"], "supercell_matrix": [[-2, 1, 0], [-2, -3, 0], [2, 1, 2]], "nearest_image_Å": 13, "means_over_directions_in_r²SCAN": {"optical_permittivity": 2.4, "static_permittivity": 4.5, "mean_longitudinal_optical_phonon_meV": 124}, "masses_of_one_band_and_valley_in_HSE06": {"electron": {"density_of_states": 0.49, "harmonic_mean": 0.49}, "hole": {"density_of_states": 4.2, "harmonic_mean": 3.0}}}, "notes_on_the_results": {"notes_with_values_in_HSE06_unless_they_name_another_method": ["This Ge_Si–F_i(0) lies 0.06 eV above the lowest that was found at that charge. The level between the two charges' lowest states is at 1.82 eV from the valence band's edge.", "In HSE06 and HISS the carrier changes its orbital on the defect between the minima. The curves keep to one orbital, so barriers beyond that change are less sure.", "In DD-r²SCAN an atom moves by over 0.6 Å, so one straight vibration describes the change only roughly.", "A level that involves a strongly relaxed state can depend on the cell. "]}, "run_times": ["HSE06 relaxation and search for lower electronic states in our DFT code, 3 runs (145 atoms): 19 to 30 s each on one H100.", "HSE06 in our DFT code: both charges' relaxations, the points of both curves, and the searches for lower electronic states (145 atoms): 126 s on one H100.", "HSE06 relaxation of the perfect supercell, and band edges in the primitive cell, in our DFT code (144 atoms): 15 s on one H200.", "HSE06 electron–phonon couplings with the band edges in our DFT code (145 atoms): 105 s on one H100.", "DD-r²SCAN in our DFT code: both charges' relaxations, the points of both curves, and the searches for lower electronic states (145 atoms): 293 s on one H100.", "DD-r²SCAN relaxation of the perfect supercell, and band edges in the primitive cell, in our DFT code (144 atoms): 16 s on one H200.", "HISS in our DFT code: both charges' relaxations, the points of both curves, and the searches for lower electronic states (145 atoms): 321 s on one H100.", "HISS relaxation of the perfect supercell, and band edges in the primitive cell, in our DFT code (144 atoms): 24 s on one H200.", "r²SCAN in our DFT code: both charges' relaxations, the points of both curves, and the searches for lower electronic states (145 atoms): 613 s on 32 vCPUs (AMD EPYC 9755).", "r²SCAN relaxation of the perfect supercell, and band edges in the primitive cell, in our DFT code (144 atoms): 10 s on 32 vCPUs (AMD EPYC)."]}